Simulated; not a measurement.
{"series": "HCl* → Cl* + H* on Al₃Ti(110)", "what_changes": "the layer that covers the face", "about": "These values are gathered from the members' own records, and the series may have further members that aren't given here. A pair of members is compared in the methods that have both. The methods disagree on it if two put it in opposite orders, each by more than any stated margin, and it's otherwise too close to tell if one is within that margin. Signs are counted likewise. A percentage is null where the mean size is within the margin. Agreement between methods doesn't show that they're right.", "quantities": [{"quantity": "the top above the free molecule, in eV", "methods_and_checks": ["Plane-wave PAW DFT. rev-vdW-DF2 made the structures and vibrations, from starts that learned potentials proposed, and r²SCAN+rVV10, optB88-vdW and RPBE are single points on those structures. optB88-vdW is close kin to rev-vdW-DF2, so their agreement shows little. RPBE has no dispersion, so it binds large fragments too weakly, to the slab and to each other. A star marks what is adsorbed. Energies are electronic, with no zero-point energy unless they say so. PET-MAD ran with D3 dispersion. A covered cell keeps its whole layer, and no barrier to getting through that is counted. Against 15 barriers of small molecules on Ru, Rh, Ir and NiAl, derived from measurements (three are those of functionals that match molecular beams, one of them RPBE), the mean absolute error was 0.41 eV (46% of the mean size) in rev-vdW-DF2, 0.50 (55%) in r²SCAN+rVV10, 0.35 (39%) in optB88-vdW and 0.16 (18%) in RPBE. On average rev-vdW-DF2 put the 7 from the gas 0.56 eV (77%) too low, the 5 splittings on the surface 0.29 eV (31%) too low and the 3 recombinations 0.28 eV (22%) too high. In rev-vdW-DF2, 29 differences between them of over 0.2 eV (0.87 on average) were 58% off, and 86% had the right sign. So rev-vdW-DF2 missed our pass mark (0.2 eV and 25%, with differences under 50% off and 85% right in sign). RPBE met it. Trends between faces are barely tested. No measured case had a halogen, a precursor or a large ligand, or was on Mo or a silicide. That check is of clean faces. Among spectators only two values were checked, water's binding among O on Ru and CO's barrier to burning among O on Rh (with 0.44 of a layer, against the measured 0.5), and the mean absolute error was 0.18 eV (20% of the mean size) in rev-vdW-DF2, 0.33 (37%) in r²SCAN+rVV10, 0.18 (21%) in optB88-vdW and 0.27 (30%) in RPBE. These are too few for a pass."], "members": [{"member": "none", "rev-vdW-DF2": -0.09, "r²SCAN+rVV10": -0.05, "optB88-vdW": -0.09, "RPBE": 0.28}, {"member": "Cl*, 16 in the cell, or 11.4 a nm²", "note": "Its own record lists doubts. ", "r²SCAN+rVV10": 0.32, "optB88-vdW": 0.25, "RPBE": 1.07}]}]}